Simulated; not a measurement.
{"formula": "Sr3Pd4Sn7", "space_group": "C2/m", "property": "plasma frequency and Fermi velocity", "method": {"name": "r²SCAN", "program": "The DFT code and BoltzTraP2 26.3.1", "known_error": "In our tests on 28 metals, its plasma frequencies missed the measured ones by 13% in the median and were mostly too high, most of all in the magnets Fe and FeSn, at 1.7 and 2.6 times the measured."}, "notes": ["BoltzTraP2 interpolated the bands from 3692 irreducible k-points. The sums over the Fermi surface are at 300 K, without spin–orbit coupling. The plasma frequency is Drude's, unscreened. All electrons are taken to have one mean free path λ, which isn't calculated. Correlations that make electrons heavier are left out."], "values": {"plasma_frequency_eV": 3.62, "rms_fermi_velocity_1e5_m_per_s": 5.3, "resistivity_times_mean_free_path_1e-16_ohm_m2": 21.3, "lowest_plasma_frequency_eV": 3.19, "highest_plasma_frequency_eV": 4.2, "resistivity_times_mean_free_path_along_best_axis_1e-16_ohm_m2": 16.0, "resistivity_times_mean_free_path_along_worst_axis_1e-16_ohm_m2": 27.6}, "structure": {"cell": {"a": 17.261, "b": 4.629, "c": 10.331, "beta": 125.33}, "sites": [["Sr", "2a", 0, 0, 0], ["Sr", "4i", 0.3158, 0, 0.3119], ["Pd", "4i", 0.128, 0, 0.8562], ["Pd", "4i", 0.342, 0, 0.715], ["Sn", "2c", 0, 0, 0.5], ["Sn", "4i", 0.1642, 0, 0.4258], ["Sn", "4i", 0.3189, 0, 0.9574], ["Sn", "4i", 0.4978, 0, 0.2734]], "relaxed_in": "r²SCAN", "starting_structure": "a calculated one from the Alexandria database"}, "ground_state": {"method": "r²SCAN", "program": "dft", "energy_above_hull_meV_per_atom": 48, "magnetic_order": "none"}, "notes_on_the_results": {"notes": ["The plasma frequency is 4.20 eV along b, 3.38 at 7° from the normal to the ab plane and 3.19 at 7° from a, with a root mean square of 3.62. On their own k-mesh, these sums have 0.43 states per eV and atom at the Fermi level.", "The resistivity times λ is 16.0 × 10⁻¹⁶ Ω m² along b, 23.6 at 20° from the normal to the ab plane and 27.6 along [10−1], with a harmonic mean of 21.3."]}, "run_times": {"this_property": ["r²SCAN single point with band energies, 13 runs (14 atoms, 135 k-points): from 11 s (bands at 72 k-points) to 69 s (bands at 923 k-points) on 16 vCPUs (AMD EPYC), summing to 10 min.", "BoltzTraP2, band interpolation and Boltzmann transport, 4 runs (14 atoms, 7 bands): from 4 s (72 irreducible k-points) to 9 s (1,256 irreducible k-points) on 4 vCPUs (AMD EPYC), summing to 23 s.", "BoltzTraP2, band interpolation and Boltzmann transport (14 atoms, 7 bands, 3,692 irreducible k-points): 37 s on 32 vCPUs (AMD EPYC).", "Together these used 3.0 vCPU-hours."]}}